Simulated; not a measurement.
{"formula": "Sc2(SeO3)3", "space_group": "P6_3/m", "property": "lattice thermal conductivity", "of": {"temperature_K": 300}, "method": {"name": "the phonons' Boltzmann equation with three-phonon, four-phonon and isotope scattering, and wave-like tunnelling between branches, on forces from r²SCAN", "program": "The DFT code, and phono3py 4.13, with our own scripts for the force constants, the four-phonon rates and the isotopes' scattering", "known_error": "In our test of r²SCAN near 300 K on 44 crystals that are bonded in three dimensions, it lay typically 13% above single crystals' measured values and 50% above polycrystals', and one in ten was off by a factor of 2. Our first tests had four-phonon rates from the quartic constants alone. With this record's method, on r²SCAN's or r²SCAN+rVV10's forces from the DFT code, 68 crystals' conductivities near 300 K lay a median of 12% above their measured values, and missed them by a factor of 1.3 on average. Most of those have no molecular ion."}, "notes": ["The conductivity is a mean over directions, for the perfect lattice as it is at 0 K, whether or not that survives to this temperature.", "The force constants were fitted to the forces in 50 randomly displaced supercells, with Born charges found by perturbation theory with r²SCAN.", "The strongest bonds set the cubic forces' share, which says little of a loosely held atom.", "The carriers' medians are weighted by the heat that each mode carries, and that of the free path needn't be the product of the other two. These medians follow whichever modes still carry the heat, so more scattering can raise them.", "The carriers' speed along a direction is only its part that way, and the figures that name no direction are of the mean.", "Branches are counted from the lowest at each wavevector.", "The phonons' mesh has 175 wavevectors, and a listed mode's share of the heat is that of all its equivalent wavevectors together. The modes nearest Γ also stand for the longer waves that the mesh misses, so their shares, and those of the lowest frequencies, depend on the mesh. The four-phonon rates are sampled at random, so the lifetime and share of a mode that is scattered mostly that way can be far off.", "Tunnelling between branches is in the conductivity, and is left out of the shares of the heat and of the medians.", "The grains' walls are taken to scatter every phonon. The values by axis within one grain have the bulk crystal's tunnelling.", "An element's sites are numbered in the order in which the structure lists them.", "Wavevectors q are in the reciprocal axes of the conventional cell.", "The remaining notes are on the crystal's structure and ground state.", "The gap in r²SCAN is typically 20 to 30% too narrow, by our tests."], "structure": {"cell": {"a": 8.187, "c": 7.671}, "sites": [["Sc", "4f", "1/3", "2/3", 0.0449], ["Se", "6h", 0.3018, 0.0319, 0.25], ["O", "6h", 0.1275, 0.509, 0.25], ["O", "12i", 0.1678, 0.7489, 0.5783]], "relaxed_in": "r²SCAN", "starting_structure": "a measured one from the Crystallography Open Database"}, "values": {"conductivity_W_per_m_K": 1.7, "conductivity_by_axis_W_per_m_K": {"a": 0.9, "b": 0.9, "c": 3.2}, "isotopically_pure_conductivity_W_per_m_K": 1.7, "conductivity_in_100_nm_grains_W_per_m_K": 1.4, "conductivity_by_axis_within_one_100_nm_grain_W_per_m_K": {"a": 0.78, "b": 0.78, "c": 2.7}, "frequency_below_which_heat_is_carried_in_100_nm_grains_cm-1": {"50%": 44, "90%": 208}, "percent_of_heat_by_the_lowest_three_branches_in_100_nm_grains": 56, "lattice_thermal_diffusivity_mm2_per_s": 0.85, "isochoric_heat_capacity_MJ_per_m3_K": 1.97, "heat_carriers": {"median_free_path_nm": 11, "median_speed_km_per_s": 2.0, "median_lifetime_ps": 5.9, "percent_of_heat_capacity_that_carries_half_the_heat": 1.2}, "heat_carriers_along_the_best_direction": {"median_speed_km_per_s": 2.1, "median_lifetime_ps": 4.6, "percent_of_heat_capacity_that_carries_half_the_heat": 1.1}, "heat_carriers_along_the_worst_direction": {"median_speed_km_per_s": 1.1, "median_lifetime_ps": 9.5, "percent_of_heat_capacity_that_carries_half_the_heat": 0.4}, "frequency_below_which_heat_is_carried_cm-1": {"50%": 38, "90%": 166}, "percent_of_heat_by_frequency_cm-1": {"0 to 50": 61, "50 to 100": 17, "100 to 150": 10, "150 to 200": 3, "200 to 250": 2, "250 to 300": 0, "300 to 350": 1, "350 to 400": 1, "400 to 450": 1, "over 450": 5}, "percent_of_heat_by_branch": {"1": 19, "2": 20, "3": 24, "4": 3, "5": 5, "6": 2, "7 to 84": 28}, "modes_that_carry_the_most_heat": [{"branch": 3, "at": "q = (1/5, 0, 1/7)", "equivalent_wavevectors": 12, "frequency_cm-1": 38, "speed_km_per_s": 4.0, "lifetime_ps": 6.5, "percent_of_heat": 8.1}, {"branch": 3, "at": "q = (0, 0, 1/7)", "equivalent_wavevectors": 2, "frequency_cm-1": 31, "speed_km_per_s": 5.0, "lifetime_ps": 27, "percent_of_heat": 6.8}, {"branch": 2, "at": "q = (1/5, 0, 1/7)", "equivalent_wavevectors": 12, "frequency_cm-1": 25, "speed_km_per_s": 2.0, "lifetime_ps": 17, "percent_of_heat": 5.5}, {"branch": 1, "at": "q = (1/5, 0, 1/7)", "equivalent_wavevectors": 12, "frequency_cm-1": 18, "speed_km_per_s": 1.7, "lifetime_ps": 19, "percent_of_heat": 4.2}, {"branch": 3, "at": "q = (1/5, 0, 0)", "equivalent_wavevectors": 6, "frequency_cm-1": 25, "speed_km_per_s": 2.4, "lifetime_ps": 15, "percent_of_heat": 4.0}, {"branch": 1, "at": "q = (1/5, 0, 0)", "equivalent_wavevectors": 6, "frequency_cm-1": 13, "speed_km_per_s": 1.3, "lifetime_ps": 34, "percent_of_heat": 2.9}, {"branch": 2, "at": "q = (1/5, 0, 0)", "equivalent_wavevectors": 6, "frequency_cm-1": 18, "speed_km_per_s": 1.8, "lifetime_ps": 19, "percent_of_heat": 2.9}, {"branch": 5, "at": "q = (1/5, 0, 2/7)", "equivalent_wavevectors": 12, "frequency_cm-1": 64, "speed_km_per_s": 3.3, "lifetime_ps": 3.5, "percent_of_heat": 2.2}], "heat_capacity_weighted_anharmonic_linewidth_percent_of_frequency": 3.2, "cubic_forces_at_classical_thermal_displacements_percent_of_harmonic": 16, "four_phonon_percent_of_heat_carrying_phonons_scattering": 16, "tunnelling_percent_of_conductivity": 19}, "ground_state": {"method": "r²SCAN", "program": "dft", "energy_above_hull_meV_per_atom": 0, "magnetic_order": "none"}, "notes_on_the_results": {"notes": ["The isotopes' scattering is by Tamura's formula, with each atom's density of modes from our own sum over 11,904 wavevectors, in place of phono3py's widths.", "The four-phonon rates are our own sum of the golden rule. Beside the quartic constants, their amplitude has the cubic ones in second order, which cancel much of the quartic term where stiff bonds swing.", "Resonances, which the three-phonon rates already count, are subtracted from the four-phonon ones, and a rate that then falls below zero is set to zero.", "The conductivity would be 16% higher without four-phonon scattering, and unchanged in the relaxation-time approximation.", "Our own correction for the longest sound waves, which phono3py's mesh samples poorly, gives 11% of the conductivity.", "Tunnelling isn't calculated again for the mean values without four-phonon scattering, with one isotope of each element and in grains, but is held at 0.32 W/(m K).", "By the fitted force constants, the lowest optical mode at Γ is 63 cm⁻¹, with 66% of its kinetic energy on O (59% on O2), 19% on Se and 15% on Sc; and the lowest mode of the waves that double the cell, at M, is 25 cm⁻¹, moving the atoms mostly perpendicular to c, with 49% of its kinetic energy on Se, 31% on O (21% on O2) and 21% on Sc. Under 40 cm⁻¹ the fit can be off by tens of cm⁻¹, and can hide a weak instability.", "A separate calculation of its harmonic spectrum, by frozen waves, found no imaginary mode at its own wavevectors."]}, "run_times": {"this_property": ["Drawing of randomly displaced supercells: 2 s on 4 vCPUs (AMD EPYC).", "r²SCAN single point, 52 runs: from 13 s (112 atoms, 2 k-points) to 60 s (140 atoms, 2×2×2 k-mesh) on 16 vCPUs (AMD EPYC), summing to 21 min.", "r²SCAN single point, 2 runs (84 atoms, 2 k-points): 40 to 46 s each on 4 vCPUs (AMD EPYC).", "r²SCAN DFPT permittivity and Born charges with their ground state (28 atoms, 3×3×3 k-mesh, further k-points of its own for the field's response): 21 s on 16 vCPUs (AMD EPYC).", "phono3py and our own script, phonon Boltzmann transport with three-phonon scattering and randomly sampled four-phonon processes, after a fit of force constants to given forces (28 atoms, 175 three-phonon q-points): 11 min on 16 vCPUs (AMD EPYC).", "Together these used 8.9 vCPU-hours."]}}